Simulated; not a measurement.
{"formula": "Ag3PO4", "space_group": "P-43n", "property": "the gap and the moments in a hybrid functional", "method": {"name": "a hybrid functional, starting from the crystal as relaxed in r²SCAN", "program": "dft", "settings": {"hybrid": "B3LYP"}, "run_in": "B3LYP", "as_run": ["The DFT code calculated the crystal as relaxed in r²SCAN, with no atom moved, in B3LYP, which has 20% exact exchange at every range, with parameters fitted to molecules."], "in_general": "Bands and any moments are made self-consistent in the hybrid from the ground state's magnetic order, with atoms held and without spin–orbit coupling. The less a crystal screens, the more exact exchange it needs. In our tests against 125 nonmagnetic solids' measured gaps, HSE06 was mostly nearer where PBE0 gave under 5 eV, which averaged 0.5 too wide. PBE0 was nearer above. Beyond 6.5 eV both fell short. The DFT code gives the levels and the moments, and our own scripts find the band edges among them."}, "notes": ["The DFT code calculated the crystal as relaxed in r²SCAN, with no atom moved, in B3LYP, which has 20% exact exchange at every range, with parameters fitted to molecules."], "structure": {"cell": {"a": 6.019}, "sites": [["Ag", "6c", 0.25, 0.5, 0], ["P", "2a", 0, 0, 0], ["O", "8e", 0.1488, 0.1488, 0.1488]], "relaxed_in": "r²SCAN", "starting_structure": "a measured one from the Crystallography Open Database"}, "values": {"band_gap_by_B3LYP_in_eV": 2.14}, "notes_on_the_results": {"notes": ["Band gap (B3LYP): 2.14 eV, indirect, from M to Γ. The least direct gap is 2.28 eV, at Γ. r²SCAN's own gap is 0.59 eV, and its least direct gap is 0.72 eV."]}, "run_times": {"this_calculation": ["B3LYP single point (16 atoms, 5×5×5 k-mesh): 77 s on 16 vCPUs (Intel Xeon).", "B3LYP single point with band energies (16 atoms, 5×5×5 k-mesh, bands at 2 k-points): 76 s on 16 vCPUs (Intel Xeon).", "Together these used 41 vCPU-minutes."]}}